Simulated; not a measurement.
{"formula": "HfTa4Fe5", "space_group": "P4/mmm", "property": "magnetocrystalline anisotropy and orbital moments", "method": {"name": "r²SCAN with spin–orbit coupling, in the projected form, by second variation, summed by tetrahedra", "program": "dft", "known_error": "On 20 ferromagnetic metals in our tests, given their measured structures and orders, it had the measured easy direction for 16 and the anisotropy constant within a factor of two for 10, but another order can reverse its sign. r²SCAN has no unique form for spins that can tilt. On 60 random magnets with small cells, in the DFT code but with smearing, older PAW data and coarser k-meshes, the spin–orbit part in its multicollinear form, which we trust less, differed from the projected form's by a median of 21%, and had the other sign for 6. In the projected form, second variation came within 10% of self-consistent runs for 56 of the 58 of those that had both."}, "notes": ["The anisotropy field is 2K/M, the magnetic hardness is √(K/μ₀M²), and the bound on the energy product is for a coercivity as large as that field.", "With so heavy an element, second variation can be a third off a self-consistent result.", "The anisotropy is for 0 K, and includes the dipolar energy. We haven't tested the orbital moments against measurements.", "An element's sites are numbered as they come in the structure.", "The remaining notes are on the crystal's structure and ground state.", "r²SCAN puts the magnetic metals Cr, Fe and Co too low in energy beside many of their compounds, so one that has been made can seem unstable, most of all where that element is among its competing phases.", "r²SCAN can give a metal moments that are too large, or that the real one lacks, and can choose the wrong order."], "structure": {"cell": {"a": 3.075, "c": 15.426}, "sites": [["Hf", "1a", 0, 0, 0], ["Ta", "2g", 0, 0, 0.2025], ["Ta", "2g", 0, 0, 0.4011], ["Fe", "1d", 0.5, 0.5, 0.5], ["Fe", "2h", 0.5, 0.5, 0.1086], ["Fe", "2h", 0.5, 0.5, 0.3031]], "relaxed_in": "r²SCAN", "starting_structure": "a calculated one from the Alexandria database"}, "values": {"anisotropy_constant_MJ_per_m3": 2.08, "anisotropy_energy_meV_per_magnetic_atom": 0.38, "easy_axis": "c", "direction_is_clear_of_the_k_point_error": true, "anisotropy_field_T": 16, "magnetic_hardness_parameter": 4.87, "bound_on_the_energy_product_kJ_per_m3": 22, "spin_magnetisation_T": 0.33, "orbital_moments_μB": {"spins along c": {"Hf": -0.035, "Ta1": -0.012, "Ta2": -0.003, "Fe1": 0.043, "Fe2": 0.029, "Fe3": 0.041}, "spins along a": {"Hf": -0.028, "Ta1": -0.012, "Ta2": -0.004, "Fe1": 0.043, "Fe2": 0.033, "Fe3": 0.041}}}, "ground_state": {"method": "r²SCAN", "program": "dft", "energy_above_hull_meV_per_atom": 71, "magnetic_order": "ferromagnetic"}, "notes_on_the_results": {"notes": ["Spin–orbit coupling is added to the collinear state by second variation. In r²SCAN the spin moments within atomic spheres are Hf −0.30, Ta1 −0.34, Ta2 −0.31, Fe1 1.57, Fe2 1.39, Fe3 1.54 μB. The magnetic atoms are taken to be those of Fe1, Fe2 and Fe3.", "The easy axis is c. Spins at right angles to it, along a, cost 0.379 meV per magnetic atom more, so K = 2.08 MJ/m³, to within about 0.25 from the k-points and how they are summed.", "In meV per magnetic atom, the energy along a less that along c is made of +0.325 from spin–orbit coupling in second variation with smearing, +0.054 from removing the smearing and +0.000 from the dipolar fields between the atoms (without a sample's shape). Half the change in each element's spin–orbit energy is Hf +0.083, Ta +0.173, Fe −0.020. That splits what two elements cause together equally between them, and would add up to the first part if second order were exact.", "Orbital moments are means over a site's atoms, projected on orthogonalised (Löwdin) atomic orbitals, in second variation, and positive where parallel to the atom's spin.", "The dipolar part is summed over the spin density of the run without spin–orbit coupling. It leaves out each atom's field on itself, taking an atom to be all the points that lie nearest to it.", "In its projected form, r²SCAN sees the spin density only along the direction that is being tested, so a tilt of the spins away from that direction has no exchange field.", "The finest k-mesh has 7,776 points. The directions' energies are summed on it by tetrahedra, which have no smearing but converge more slowly with the k-mesh. The density, the spin and orbital moments and the elements' shares have a Gaussian smearing of 0.1 eV. The PAW data and the cutoff, of 561 eV, are the defaults of the DFT code."]}, "run_times": {"this_property": ["r²SCAN single point (10 atoms, 288 k-points, spin-polarised): 56 s on 4 vCPUs (Intel Xeon).", "NumPy and SciPy, dipolar sum over the spin density: 6 s on 4 vCPUs (Intel Xeon).", "r²SCAN single point with force-theorem magnetic anisotropy, continued from the converged state, 2 runs (10 atoms, 288 k-points, spin-polarised): 7.5 min (2,304-point k-mesh for the non-self-consistent bands) and 18 min (7,776-point k-mesh for the non-self-consistent bands) on 4 vCPUs (Intel Xeon).", "Together these used 1.7 vCPU-hours."]}}